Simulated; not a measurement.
{"formula": "CsGeVCl6", "space_group": "P312", "property": "relaxed structure and formation energy", "method": {"name": "r²SCAN+U+rVV10 (U = 1 eV on V)", "program": "dft", "known_error": "On oxides and halides with a U in our tests, it missed measured formation enthalpies by 0.03 eV per atom and volumes by 2% on average. Its competing phases and elements may have used any of our builds. Put on one zero, their energies agreed within 0.13 meV per atom in nine of ten, but about one magnetic run in fifty ended in another state."}, "notes": ["A learned potential took the relaxation's first steps, and DFT finished it. No distortion of lower symmetry was looked for, except any that an order of spins or orbitals brings, so the crystal may be unstable against one.", "The hull is built from a list of measured and predicted phases of these elements, in the same method. Most of those were relaxed by a learned potential and then loosely by DFT, which in a few left the potential's cell as it was.", "The energies of the metals with a U, and of O₂, F₂ and Cl₂, each have a shift that is fitted to measured formation enthalpies.", "Our list of phases has no other structure of this formula, so none was compared.", "In our tests on five chlorides and bromides, the gap in r²SCAN with a U was up to 1.5 eV too narrow.", "r²SCAN+U+rVV10 can choose the wrong magnetic order, or give one to a crystal that really has none."], "caution": "Some of these results are doubtful; see the notes after them.", "structure": {"cell": {"a": 6.552, "c": 7.679}, "sites": [["Cs", "1a", 0, 0, 0], ["Ge", "1d", "1/3", "2/3", 0.5], ["V", "1f", "2/3", "1/3", 0.5], ["Cl", "6l", 0.3768, 0.0276, 0.6814]], "relaxed_in": "r²SCAN+U+rVV10 (U = 1 eV on V)", "before_relaxation": {"source": "a calculated one from the Alexandria database", "space_group": "P312", "cell": {"a": 6.664, "c": 7.742}, "sites": [["Cs", "1a", 0, 0, 0], ["Ge", "1d", "1/3", "2/3", 0.5], ["V", "1f", "2/3", "1/3", 0.5], ["Cl", "6l", 0.3842, 0.028, 0.6793]]}}, "values": {"formation_energy_eV_per_atom": -1.456, "energy_above_hull_meV_per_atom": 88, "band_gap_eV": 0.81, "gap_is_direct": true, "least_direct_gap_eV": 0.81, "density_g_per_cm3": 2.73, "volume_Å3_per_atom": 31.72, "magnetic_order": "ferromagnetic", "kind_of_order_is_decided_in_this_method": false, "net_moment_μB_per_formula_unit": 2.0, "dimensions_of_bonding": 3, "is_polar": false, "nearest_neighbours_Å": {"V–Cl": 2.4, "Ge–Cl": 2.63, "Cs–Cl": 3.42}, "neighbours": {"Cs": "6 Cl at 3.42 Å", "Ge": "6 Cl at 2.63 Å [GeCl₆ octahedron, angles 78 to 95°]", "V": "6 Cl at 2.40 Å [VCl₆ octahedron, angles 87 to 93°]", "Cl": "1 V at 2.40 Å, 1 Ge at 2.63 Å (V–Cl–Ge 97°) and 1 Cs at 3.42 Å"}, "shortest_distances_of_other_pairs_Å": {"Ge–V": 3.78}, "lowest_mixture_of_other_formulas": [{"formula": "CsVCl3", "space_group": "P6_3/mmc", "share_of_atoms": 0.556, "formation_energy_eV_per_atom": -1.98, "structure_is_from": "the Materials Project"}, {"formula": "GeCl4", "space_group": "P2_1/c", "share_of_atoms": 0.417, "formation_energy_eV_per_atom": -1.065, "structure_is_from": "the Materials Project"}, {"formula": "Ge", "share_of_atoms": 0.028}], "energy_above_that_mixture_meV_per_atom": 88}, "notes_on_the_results": {"notes": ["Through its 6 Cl, Ge shares edges with 3 V. Through its 6 Cl, V shares edges with 3 Ge. That count leaves out Cs.", "The formation energy is relative to bcc Cs, diamond Ge, V's fitted energy and Cl₂'s fitted energy.", "The magnetic order is undecided, since the lowest states are too close to rank with confidence.", "Occupations of the d shells' natural orbitals, out of 1 for each spin, with U = 1 eV on V: V, majority 0.99 × 2, 0.27 × 2, 0.19 and minority 0.22 × 2, 0.09, 0.07 × 2.", "The electrons with a U may settle in several states, and this is the lowest that a search found in this cell.", "The band gap is direct, at a point near k = (0.67, −0.33, 0.17). Both edges of the gap belong to the majority spin. The conduction bands are as low at a point near k = (0.65, −0.31, 0.04), to within 0.01 eV. Here k is in the reciprocal axes of the conventional cell."]}, "run_times": {"relaxation_and_ground_state": ["The learned potential PET-OMat, first guess at the structure, which DFT may not use (9 atoms): 8 s on 4 vCPUs (AMD EPYC).", "r²SCAN+U+rVV10 single point, 8 runs: from 13 s (9 atoms, 3×3×3 k-mesh, spin-polarised, light settings) to 38 s (9 atoms, 150 k-points, spin-polarised) on 4 vCPUs (Intel Xeon), summing to 3.3 min.", "r²SCAN+U+rVV10 single point, 6 runs (spin-polarised): from 7 s (36 atoms, 16 k-points, light settings) to 34 s (36 atoms, 48 k-points) on 16 vCPUs, summing to 2.2 min.", "r²SCAN+U+rVV10 search for the lowest filling of the orbitals, 2 runs (9 atoms, 12 k-points, spin-polarised, light settings): 24 to 89 s each on 4 vCPUs (Intel Xeon).", "r²SCAN+U+rVV10 relaxation (9 atoms, 81 k-points, spin-polarised, 5 steps): 9 s on 16 vCPUs (AMD EPYC).", "r²SCAN+U+rVV10 single point with band energies, 3 runs (9 atoms, 192 k-points, spin-polarised): from 23 s (bands at 68 k-points) to 35 s (bands at 67 k-points) on 16 vCPUs (Intel Xeon), summing to 89 s.", "Together these used 83 vCPU-minutes."]}}